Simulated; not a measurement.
{"formula": "C26H34Br2N2", "space_group": "P-1", "property": "electric field gradients and quadrupole couplings", "method": {"name": "r²SCAN+rVV10", "program": "dft", "known_error": "In our tests on 74 crystals, 83 quadrupole couplings of various elements lay typically 10% from the measured ones, and within 25% four times in five, though small ones can be far off."}, "notes": ["The gradients are for atoms at rest. Vzz is the tensor's principal value of largest size. A coupling is the size of eQVzz/h, for the isotope's tabulated quadrupole moment Q (Stone, IAEA, INDC(NDS)-0833, 2021). A site's number counts its element's sites in the structure's order.", "Our tests had no ²H, and no ¹⁴N in a molecule. Where water or a CH₃, NH₃ or NH₄ group turns, a measured coupling is an average, and can be far smaller.", "The remaining notes are on the crystal's structure and ground state.", "In a crystal of molecules, the gap in r²SCAN+rVV10 was typically 35 to 45% narrower than by G₀W₀ in our tests."], "structure": {"cell": {"a": 5.827, "b": 9.838, "c": 10.09, "alpha": 92.92, "beta": 92.54, "gamma": 95.75}, "sites": [["C", "2i", 0.0051, 0.4553, 0.4353], ["C", "2i", 0.0292, 0.547, 0.2069], ["C", "2i", 0.0569, 0.9305, 0.8229], ["C", "2i", 0.0829, 0.957, 0.2249], ["C", "2i", 0.0911, 0.8267, 0.7098], ["C", "2i", 0.1339, 0.533, 0.3315], ["C", "2i", 0.1403, 0.2353, 0.356], ["C", "2i", 0.1489, 0.6136, 0.1086], ["C", "2i", 0.2785, 0.1223, 0.4048], ["C", "2i", 0.3126, 0.0166, 0.2932], ["C", "2i", 0.3614, 0.5903, 0.3576], ["C", "2i", 0.3766, 0.6652, 0.1364], ["C", "2i", 0.4839, 0.6567, 0.2607], ["H", "2i", 0.0179, 0.1034, 0.7049], ["H", "2i", 0.0343, 0.1223, 0.0984], ["H", "2i", 0.0652, 0.6251, 0.0126], ["H", "2i", 0.1124, 0.8865, 0.1417], ["H", "2i", 0.1489, 0.4951, 0.8145], ["H", "2i", 0.1743, 0.5705, 0.604], ["H", "2i", 0.1908, 0.7467, 0.7467], ["H", "2i", 0.0336, 0.2865, 0.5392], ["H", "2i", 0.1928, 0.8773, 0.6337], ["H", "2i", 0.1853, 0.0716, 0.4842], ["H", "2i", 0.2235, 0.9744, 0.8683], ["H", "2i", 0.2396, 0.2894, 0.281], ["H", "2i", 0.3397, 0.2996, 0.7175], ["H", "2i", 0.4075, 0.9352, 0.3315], ["H", "2i", 0.4207, 0.0658, 0.2193], ["H", "2i", 0.4446, 0.1681, 0.4497], ["H", "2i", 0.4491, 0.5842, 0.4538], ["N", "2i", 0.1213, 0.3349, 0.4671], ["Br", "2i", 0.454, 0.2498, 0.9994]], "relaxed_in": "r²SCAN+rVV10", "starting_structure": "a measured one from the Crystallography Open Database"}, "values": {"sites": {"C1": {"Vzz_1e21_V_per_m2": 1.55, "asymmetry": 0.39}, "C2": {"Vzz_1e21_V_per_m2": 2.8, "asymmetry": 0.14}, "C3": {"Vzz_1e21_V_per_m2": -0.49, "asymmetry": 0.5}, "C4": {"Vzz_1e21_V_per_m2": -0.47, "asymmetry": 0.24}, "C5": {"Vzz_1e21_V_per_m2": -0.31, "asymmetry": 0.74}, "C6": {"Vzz_1e21_V_per_m2": 2.73, "asymmetry": 0.27}, "C7": {"Vzz_1e21_V_per_m2": 2.1, "asymmetry": 0.15}, "C8": {"Vzz_1e21_V_per_m2": 2.57, "asymmetry": 0.19}, "C9": {"Vzz_1e21_V_per_m2": -0.35, "asymmetry": 0.76}, "C10": {"Vzz_1e21_V_per_m2": -0.4, "asymmetry": 0.79}, "C11": {"Vzz_1e21_V_per_m2": 3.11, "asymmetry": 0.1}, "C12": {"Vzz_1e21_V_per_m2": -3.54, "asymmetry": 0.7}, "C13": {"Vzz_1e21_V_per_m2": 2.68, "asymmetry": 0.24}, "H1": {"Vzz_1e21_V_per_m2": 2.73, "asymmetry": 0.02, "isotope": "2H", "quadrupole_coupling_size_MHz": 0.189, "highest_NQR_line_MHz": 0.142}, "H2": {"Vzz_1e21_V_per_m2": 2.71, "asymmetry": 0.01, "isotope": "2H", "quadrupole_coupling_size_MHz": 0.187, "highest_NQR_line_MHz": 0.141}, "H3": {"Vzz_1e21_V_per_m2": 2.88, "asymmetry": 0.06, "isotope": "2H", "quadrupole_coupling_size_MHz": 0.199, "highest_NQR_line_MHz": 0.152}, "H4": {"Vzz_1e21_V_per_m2": 2.79, "asymmetry": 0.02, "isotope": "2H", "quadrupole_coupling_size_MHz": 0.192, "highest_NQR_line_MHz": 0.145}, "H5": {"Vzz_1e21_V_per_m2": 2.83, "asymmetry": 0.06, "isotope": "2H", "quadrupole_coupling_size_MHz": 0.195, "highest_NQR_line_MHz": 0.15}, "H6": {"Vzz_1e21_V_per_m2": 2.55, "asymmetry": 0.02, "isotope": "2H", "quadrupole_coupling_size_MHz": 0.176, "highest_NQR_line_MHz": 0.133}, "H7": {"Vzz_1e21_V_per_m2": 2.75, "asymmetry": 0.02, "isotope": "2H", "quadrupole_coupling_size_MHz": 0.19, "highest_NQR_line_MHz": 0.143}, "H8": {"Vzz_1e21_V_per_m2": 3.56, "asymmetry": 0.17, "isotope": "2H", "quadrupole_coupling_size_MHz": 0.246, "highest_NQR_line_MHz": 0.195}, "H9": {"Vzz_1e21_V_per_m2": 2.69, "asymmetry": 0.01, "isotope": "2H", "quadrupole_coupling_size_MHz": 0.186, "highest_NQR_line_MHz": 0.14}, "H10": {"Vzz_1e21_V_per_m2": 2.69, "asymmetry": 0.02, "isotope": "2H", "quadrupole_coupling_size_MHz": 0.186, "highest_NQR_line_MHz": 0.14}, "H11": {"Vzz_1e21_V_per_m2": 2.75, "asymmetry": 0.02, "isotope": "2H", "quadrupole_coupling_size_MHz": 0.19, "highest_NQR_line_MHz": 0.143}, "H12": {"Vzz_1e21_V_per_m2": 2.6, "asymmetry": 0.05, "isotope": "2H", "quadrupole_coupling_size_MHz": 0.18, "highest_NQR_line_MHz": 0.137}, "H13": {"Vzz_1e21_V_per_m2": 2.9, "asymmetry": 0.05, "isotope": "2H", "quadrupole_coupling_size_MHz": 0.201, "highest_NQR_line_MHz": 0.153}, "H14": {"Vzz_1e21_V_per_m2": 2.75, "asymmetry": 0.02, "isotope": "2H", "quadrupole_coupling_size_MHz": 0.19, "highest_NQR_line_MHz": 0.143}, "H15": {"Vzz_1e21_V_per_m2": 2.72, "asymmetry": 0.01, "isotope": "2H", "quadrupole_coupling_size_MHz": 0.188, "highest_NQR_line_MHz": 0.141}, "H16": {"Vzz_1e21_V_per_m2": 2.75, "asymmetry": 0.01, "isotope": "2H", "quadrupole_coupling_size_MHz": 0.19, "highest_NQR_line_MHz": 0.143}, "H17": {"Vzz_1e21_V_per_m2": 2.82, "asymmetry": 0.03, "isotope": "2H", "quadrupole_coupling_size_MHz": 0.195, "highest_NQR_line_MHz": 0.148}, "N": {"Vzz_1e21_V_per_m2": -10.7, "asymmetry": 0.13, "isotope": "14N", "quadrupole_coupling_size_MHz": 5.31, "highest_NQR_line_MHz": 4.15}, "Br": {"Vzz_1e21_V_per_m2": 72.6, "asymmetry": 0.09, "Vzz_axis": "towards a neighbouring C", "isotope": "79Br", "quadrupole_coupling_size_MHz": 542, "highest_NQR_line_MHz": 271}}}, "ground_state": {"method": "r²SCAN+rVV10", "program": "dft", "energy_above_hull_meV_per_atom": 160, "magnetic_order": "none"}, "notes_on_the_results": {"notes": ["By Löwdin's projections, Br's p orbital along the axis of Vzz holds 1.21 electrons, and the two across it 1.94 each on average. These counts move charge from anions to cations, so they compare only between sites with like neighbours, and to about 0.03 electron. In our tests such counts followed large changes of a gradient, but not always those of about 10%.", "The remaining notes are on the crystal's structure and ground state.", "Its volume ends 5% smaller than in the measured structure from which it began. The calculation leaves out thermal and zero-point expansion."]}, "run_times": {"this_property": ["r²SCAN+rVV10 single point with electric field gradients (64 atoms, 80 k-points): 28 s on 16 vCPUs (AMD EPYC).", "r²SCAN+rVV10 single point (64 atoms, 80 k-points): 35 s on 16 vCPUs (AMD EPYC).", "Together these used 17 vCPU-minutes."]}}